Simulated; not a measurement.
{"formula": "Mg11Ni4Ga9", "space_group": "Cmmm", "property": "orbital make-up of the electronic states", "method": {"name": "r²SCAN, with Löwdin's projections of the states", "program": "our DFT code", "known_error": "In our tests on 61 crystals, our DFT code and VASP agreed within 0.05 eV on a centre and 1 point on a share nine times in ten, but another choice of orbitals often changes a share by 10 to 60% of itself, and typically moves a centre by 0.1 eV, or by 0.3 for an early metal's d and 0.7 for a metal's p."}, "notes": ["Our DFT code projects the states on free atoms' orbitals, made orthogonal by Löwdin's method, and our own script averages over energy, so counts and shares are approximate.", "A shell's centre is the mean energy of the middle 80% of its filled states, over all its element's atoms, and its marks are the means around their 10% and 90% points. Its count includes its share of the bonds, so a formally empty shell has one too.", "Energies are from the Fermi level, and states are counted down to −12 eV, or −17 for Ga 4s and Ga 4p. A shell may have gaps between its marks, so its centre is a mean and needn't be a level. Weight in a distant band can pull a mark far out, and the centre too.", "Densities of states are of both spins, and are converged to about 5%, except beside narrow peaks and in dips. Those at the Fermi level are averaged over about 0.1 eV, so beside a steep edge they take in its tail.", "The rest of the states lies in shells that aren't named, such as most elements' outer s, or in no orbital, as between the atoms. Most metals' empty p shells aren't projected on, so their neighbours' counts and shares take in part of that weight."], "values": {"filled_shells": {"Ni 3d": {"electrons_per_atom": 9.0, "centre_eV": -1.94, "lower_mark_eV": -2.9, "upper_mark_eV": -1.0}, "Ga 4s": {"electrons_per_atom": 1.5, "centre_eV": -6.24, "lower_mark_eV": -8.9, "upper_mark_eV": -1.9}, "Ga 4p": {"electrons_per_atom": 2.8, "centre_eV": -3.0, "lower_mark_eV": -6.7, "upper_mark_eV": -0.6}}, "states_at_the_fermi_level_per_eV_per_atom": 0.37, "mean_states_per_eV_per_atom_in_ranges_from_the_fermi_level": {"−1.5 to 0 eV": 0.49, "−0.3 to 0 eV": 0.38, "0 to 0.3 eV": 0.36, "0 to 1.5 eV": 0.36}, "shares_at_the_fermi_level_percent": {"Ga 4p": 51, "Ni 3d": 21, "Ga 4s": 8, "the rest": 20}, "states_at_the_fermi_level_per_eV_per_atom_of_its_element": {"Ni 3d": 0.46, "Ga 4s": 0.082, "Ga 4p": 0.5}}, "structure": {"cell": {"a": 11.693, "b": 17.553, "c": 3.996}, "sites": [["Mg", "2a", 0, 0, 0], ["Mg", "4g", 0.3003, 0, 0], ["Mg", "4i", 0, 0.174, 0], ["Mg", "4i", 0, 0.3709, 0], ["Mg", "8p", 0.2499, 0.1659, 0], ["Ni", "8q", 0.1449, 0.4062, 0.5], ["Ga", "2c", 0.5, 0, 0.5], ["Ga", "8q", 0.1169, 0.2662, 0.5], ["Ga", "8q", 0.1425, 0.0779, 0.5]], "relaxed_in": "r²SCAN", "starting_structure": "a calculated one from the Alexandria database"}, "ground_state": {"method": "r²SCAN", "program": "our DFT code", "energy_above_hull_meV_per_atom": 92, "magnetic_order": "none"}, "notes_on_the_results": {"notes": ["Within 1.5 eV of the Fermi level the density of states, per eV and atom and averaged over about 0.1 eV, is highest (0.98) at the lower end of that range. Within 1.5 eV of the Fermi level it is lowest (0.32) at the upper end of that range."]}, "run_times": {"this_property": ["Our DFT code, r²SCAN single point with density of states (24 atoms, 144 k-points, 833-point k-mesh for the density of states): 2.1 min on 16 vCPUs (Intel Xeon)."]}}